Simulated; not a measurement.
{"material": "Ni(001) on BaSO₄(100) (baryte structure)", "family": "metal films on oxides and halides", "design": {"metal": "Ni(001)", "substrate": "BaSO4(100)"}, "interface": "Ni(001) on BaSO₄(100) (baryte structure)", "metal_structure": "fcc", "model": "A clean film on a clean face, at 0 K. It is strained to a common cell with at least six of its atoms to a layer, and never to a smaller one or a multiple of that, even where the two lattices match, so it usually meets the face at many different sites. The work of adhesion is the work to part them, or twice the metal's surface energy if that is less. The contact angle follows from it by the Young–Dupré equation.", "method": "r²SCAN+rVV10 with PAW at 450 eV, in the DFT code. The learned potential PET-MAD searched for the face's reconstruction and the film's placing, and DFT relaxed the lowest that it found, with the ceramic's lower half held and the film's outer layers rigid. There is no dipole correction. Each material's crystal and surface energy, and an insulator's band edges, were calculated once beforehand, and aren't among this design's timed runs.", "check_against_measurements": {"summary": "The work of adhesion was compared with published wetting, mostly read at second hand (Harding 1970, Ogino 1973, Li 1992, Gladkikh 2015, and others). Nearly all is of liquid drops, whose works were divided by 0.78, the median ratio of the liquids' measured tensions to the calculated surface energies. On 46 pairs, changes were 0.73 J/m² off, against 0.84 for predicting none, but changes of substrate alone were no better than predicting none, and Fe, Co and Ni on silica came out about 1 J/m² too low. So the least change is supported only for a change of metal. A single contact angle, fitted to all pairs, does better, at 0.60. Pairs that reacted in the laboratory were left out, though some are allowed here, such as Ti on MgO. The angle was not scored, and the height and the barrier are unchecked. Three pairs that were found later, on Y₂O₃ and BaTiO₃, were missed by 0.4 to 0.6 J/m², and leave those figures nearly as they are. Only 16 of the listed crystals were compared, so the rest are unchecked, as are films of Sb, Bi and compounds.", "properties": {"work of adhesion": {"bar": "missed, with an error in a change of 0.73 J/m² where at most 0.45 was allowed, and 73% of signs right where 80% were needed", "least_change_taken_as_resolved": "0.8 J/m²"}}, "failed": {"a work of adhesion's change between two substrates": "an error in a change of 0.68 J/m², against a bar of 0.45 and 0.60 for predicting no change"}}, "warnings": ["The pair was screened for reactions by a potential with no spin, which can miss this metal's."], "work_of_adhesion_J_per_m2": 0.68, "work_to_part_J_per_m2": 0.68, "work_to_part_before_sides_relax_J_per_m2": 0.88, "work_to_part_by_PET_MAD_J_per_m2": 0.47, "given_back_as_sides_relax_J_per_m2": {"film": 0.07, "ceramic": 0.13}, "contact_angle_degrees": 140, "metal_surface_energy_J_per_m2": 2.91, "ceramic_surface_energy_mean_of_both_faces_J_per_m2": 0.85, "first_layer_above_highest_ceramic_atom_angstrom": 2.03, "first_layer_to_nearest_ceramic_atom": {"Ni–S": {"least_angstrom": 2.95, "mean_angstrom": 3.78, "film_atoms": 13, "film_atoms_near_the_least": 4, "near_means_within_angstrom": 0.35}, "Ni–O": {"least_angstrom": 2.0, "mean_angstrom": 2.86, "film_atoms": 13, "film_atoms_near_the_least": 4, "near_means_within_angstrom": 0.35}, "Ni–Ba": {"least_angstrom": 3.37, "mean_angstrom": 4.1, "film_atoms": 13, "film_atoms_near_the_least": 2, "near_means_within_angstrom": 0.35}}, "in_the_top_angstrom_of_a_cell_of_the_bare_face": "1 O", "area_angstrom2": 77.1, "film_principal_strains": [0.0327, -0.0444], "angle_as_laid_between_film_shortest_in_plane_bond_and_face_shortest_repeat_degrees": 27.8, "k_mesh": [5, 2, 1], "electron_barrier_with_HSE06_edges_eV": 3.24, "ceramic_HSE06_gap_on_its_mesh_eV": 8.26, "barrier_range_over_the_middle_atoms_eV": 0.31, "barrier_definition": "The bulk's HSE06 conduction edge, lined up on the electrostatic potential at the slab's middle atoms, less the slab's r²SCAN+rVV10 Fermi level. The range is the span of those atoms' line-ups. That span is between single sites of a thin, relaxed slab, and isn't the mean's error. In 173 test designs the innermost atoms alone moved the mean by at most about 0.25 eV.", "bulk_HSE06_and_r2SCAN_edges_seconds_on_16_CPUs": 94, "crystals": ["BaSO₄ is indexed in Pnma, with a = 8.848 Å, b = 5.408 Å, c = 7.126 Å, as DFT relaxed it. It started from the Crystallography Open Database's entry 8107510, which PET-MAD relaxed first."], "structure_relaxed_by_PET_MAD": {"cell_angstrom": [[5.408, 0.0, 0.0], [0.0, 14.252, 0.0], [0.0, 0.0, 27.461]], "elements": ["S", "S", "O", "O", "O", "O", "O", "O", "Ba", "Ba", "O", "O", "O", "O", "Ba", "Ba", "O", "O", "O", "O", "O", "O", "S", "S", "S", "S", "O", "O", "O", "O", "O", "O", "Ba", "Ba", "O", "O", "O", "O", "Ba", "Ba", "O", "O", "O", "O", "O", "O", "S", "S", "Ni", "Ni", "Ni", "Ni", "Ni", "Ni", "Ni", "Ni", "Ni", "Ni", "Ni", "Ni", "Ni", "Ni", "Ni", "Ni", "Ni", "Ni", "Ni", "Ni", "Ni", "Ni", "Ni", "Ni", "Ni", "Ni", "Ni", "Ni", "Ni", "Ni", "Ni", "Ni", "Ni", "Ni", "Ni", "Ni", "Ni", "Ni", "Ni", "Ni", "Ni", "Ni", "Ni", "Ni", "Ni", "Ni", "Ni", "Ni", "Ni", "Ni", "Ni", "Ni"], "positions_angstrom": [[1.354, 5.876, 6.717], [1.354, 13.002, 6.717], [0.164, 4.978, 6.866], [0.164, 12.103, 6.866], [2.543, 4.976, 6.866], [2.543, 12.102, 6.866], [1.354, 13.772, 5.5], [1.354, 6.646, 5.5], [1.353, 2.591, 7.662], [1.353, 9.717, 7.662], [1.355, 6.825, 7.903], [1.355, 13.951, 7.903], [4.056, 3.179, 8.774], [4.056, 10.305, 8.774], [4.057, 5.976, 8.832], [4.057, 13.102, 8.832], [1.352, 4.3, 9.707], [1.352, 11.425, 9.707], [5.259, 1.333, 9.748], [5.259, 8.458, 9.748], [2.852, 1.333, 9.748], [2.852, 8.458, 9.748], [4.056, 2.202, 9.893], [4.056, 9.328, 9.893], [1.339, 4.851, 11.068], [1.361, 11.972, 11.07], [0.143, 5.72, 11.269], [0.145, 12.802, 11.293], [2.551, 5.689, 11.29], [2.555, 12.839, 11.274], [4.063, 2.865, 11.204], [4.055, 9.992, 11.204], [1.316, 1.07, 11.959], [1.376, 8.2, 11.942], [1.312, 3.814, 12.143], [1.388, 10.931, 12.143], [4.12, 0.368, 12.688], [3.951, 7.569, 12.717], [4.045, 4.564, 13.36], [4.053, 11.652, 13.362], [2.984, 8.578, 14.689], [3.021, 2.102, 13.984], [3.094, -0.209, 14.742], [4.778, 6.858, 14.799], [5.165, 1.161, 14.696], [5.252, 9.139, 14.042], [3.853, 0.884, 14.048], [4.241, 8.06, 14.081], [5.048, 15.418, 16.701], [2.922, 14.172, 16.703], [6.218, 13.11, 16.826], [5.872, 18.571, 16.809], [3.75, 17.635, 16.824], [7.132, 16.492, 16.83], [4.634, 20.692, 16.704], [7.889, 19.701, 16.814], [5.444, 24.154, 16.787], [3.236, 23.196, 16.671], [6.672, 21.902, 16.843], [4.19, 26.233, 16.826], [7.467, 25.309, 16.813], [6.679, 14.8, 18.458], [4.587, 13.734, 18.464], [2.517, 12.629, 18.505], [7.51, 18.085, 18.526], [5.417, 16.975, 18.496], [3.36, 15.865, 18.455], [6.256, 20.282, 18.501], [4.179, 19.217, 18.497], [7.07, 23.57, 18.492], [4.981, 22.473, 18.437], [2.937, 21.394, 18.449], [5.827, 25.76, 18.521], [3.747, 24.632, 18.49], [5.005, 15.348, 20.228], [2.925, 14.251, 20.228], [6.253, 13.155, 20.228], [5.837, 18.636, 20.228], [3.757, 17.54, 20.228], [7.085, 16.444, 20.228], [4.589, 20.829, 20.228], [7.917, 19.733, 20.228], [5.421, 24.118, 20.228], [3.341, 23.022, 20.228], [6.669, 21.925, 20.228], [4.173, 26.31, 20.228], [7.501, 25.214, 20.228], [6.669, 14.799, 21.961], [4.589, 13.703, 21.961], [2.509, 12.607, 21.961], [7.501, 18.088, 21.961], [5.421, 16.992, 21.961], [3.341, 15.896, 21.961], [6.253, 20.281, 21.961], [4.173, 19.184, 21.961], [7.085, 23.57, 21.961], [5.005, 22.473, 21.961], [2.925, 21.377, 21.961], [5.837, 25.762, 21.961], [3.757, 24.666, 21.961]]}, "structure_relaxed_by_DFT": {"cell_angstrom": [[5.408, 0.0, 0.0], [0.0, 14.252, 0.0], [0.0, 0.0, 27.461]], "elements": ["S", "S", "O", "O", "O", "O", "O", "O", "Ba", "Ba", "O", "O", "O", "O", "Ba", "Ba", "O", "O", "O", "O", "O", "O", "S", "S", "S", "S", "O", "O", "O", "O", "O", "O", "Ba", "Ba", "O", "O", "O", "O", "Ba", "Ba", "O", "O", "O", "O", "O", "O", "S", "S", "Ni", "Ni", "Ni", "Ni", "Ni", "Ni", "Ni", "Ni", "Ni", "Ni", "Ni", "Ni", "Ni", "Ni", "Ni", "Ni", "Ni", "Ni", "Ni", "Ni", "Ni", "Ni", "Ni", "Ni", "Ni", "Ni", "Ni", "Ni", "Ni", "Ni", "Ni", "Ni", "Ni", "Ni", "Ni", "Ni", "Ni", "Ni", "Ni", "Ni", "Ni", "Ni", "Ni", "Ni", "Ni", "Ni", "Ni", "Ni", "Ni", "Ni", "Ni", "Ni"], "positions_angstrom": [[1.354, 5.876, 6.717], [1.354, 13.002, 6.717], [0.164, 4.978, 6.866], [0.164, 12.103, 6.866], [2.543, 4.976, 6.866], [2.543, 12.102, 6.866], [1.354, 13.772, 5.5], [1.354, 6.646, 5.5], [1.353, 2.591, 7.662], [1.353, 9.717, 7.662], [1.355, 6.825, 7.903], [1.355, 13.951, 7.903], [4.056, 3.179, 8.774], [4.056, 10.305, 8.774], [4.057, 5.976, 8.832], [4.057, 13.102, 8.832], [1.352, 4.3, 9.707], [1.352, 11.425, 9.707], [5.259, 1.333, 9.748], [5.259, 8.458, 9.748], [2.852, 1.333, 9.748], [2.852, 8.458, 9.748], [4.056, 2.202, 9.893], [4.056, 9.328, 9.893], [1.338, 4.838, 11.076], [1.361, 11.959, 11.079], [0.15, 5.715, 11.257], [0.139, 12.778, 11.296], [2.556, 5.667, 11.288], [2.548, 12.837, 11.262], [4.064, 2.884, 11.183], [4.051, 10.008, 11.184], [1.303, 1.043, 12.009], [1.4, 8.179, 11.985], [1.302, 3.794, 12.131], [1.405, 10.91, 12.13], [4.104, 0.389, 12.572], [3.992, 7.564, 12.604], [4.056, 4.562, 13.425], [4.02, 11.642, 13.455], [2.963, 8.558, 14.545], [3.042, 2.119, 13.89], [3.082, -0.184, 14.627], [4.82, 6.91, 14.707], [5.177, 1.144, 14.575], [5.221, 9.181, 13.932], [3.86, 0.892, 13.94], [4.243, 8.073, 13.97], [5.06, 15.404, 16.637], [2.907, 14.188, 16.641], [6.212, 13.128, 16.782], [5.853, 18.62, 16.77], [3.77, 17.609, 16.791], [7.131, 16.497, 16.786], [4.601, 20.729, 16.647], [7.893, 19.707, 16.777], [5.433, 24.152, 16.765], [3.236, 23.207, 16.597], [6.679, 21.901, 16.808], [4.173, 26.264, 16.802], [7.472, 25.295, 16.774], [6.68, 14.808, 18.415], [4.583, 13.741, 18.425], [2.511, 12.64, 18.468], [7.511, 18.088, 18.479], [5.426, 16.981, 18.452], [3.364, 15.876, 18.415], [6.249, 20.291, 18.463], [4.176, 19.224, 18.461], [7.079, 23.57, 18.45], [4.985, 22.48, 18.395], [2.932, 21.399, 18.408], [5.83, 25.768, 18.476], [3.748, 24.637, 18.455], [5.006, 15.355, 20.216], [2.926, 14.259, 20.216], [6.254, 13.162, 20.216], [5.838, 18.644, 20.216], [3.758, 17.548, 20.216], [7.085, 16.451, 20.216], [4.59, 20.836, 20.216], [7.917, 19.74, 20.216], [5.422, 24.125, 20.216], [3.342, 23.029, 20.216], [6.669, 21.933, 20.216], [4.174, 26.318, 20.216], [7.501, 25.222, 20.216], [6.67, 14.807, 21.949], [4.59, 13.711, 21.949], [2.51, 12.614, 21.949], [7.502, 18.096, 21.949], [5.422, 17.0, 21.949], [3.342, 15.903, 21.949], [6.254, 20.288, 21.949], [4.174, 19.192, 21.949], [7.086, 23.577, 21.949], [5.006, 22.481, 21.949], [2.926, 21.385, 21.949], [5.838, 25.77, 21.949], [3.758, 24.674, 21.949]]}, "run_times": ["search of a film's placings with PET-MAD (100 atoms): 203 s on 16 vCPUs (AMD EPYC).", "r²SCAN+rVV10 relaxation of a slab, 5 runs (48 to 100 atoms): 58 to 1,148 s each on 16 vCPUs (AMD EPYC, Intel Xeon).", "r²SCAN+rVV10 levels of a slab (100 atoms): 289 s on 16 vCPUs (Intel Xeon)."]}